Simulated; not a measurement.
{"formula": "CeBC", "space_group": "P2_12_12_1", "property": "orbital make-up of the electronic states", "method": {"name": "r²SCAN, with Löwdin's projections of the states", "program": "our DFT code", "known_error": "In our tests on 61 crystals, our DFT code and VASP agreed within 0.05 eV on a centre and 1 point on a share nine times in ten, but another choice of orbitals often changes a share by 10 to 60% of itself, and typically moves a centre by 0.1 eV, or by 0.3 for an early metal's d and 0.7 for a metal's p."}, "notes": ["Our DFT code projects the states on free atoms' orbitals, made orthogonal by Löwdin's method, and our own script averages over energy, so counts and shares are approximate.", "A shell's centre is the mean energy of the middle 80% of its filled states, over all its element's atoms, and its marks are the means around their 10% and 90% points. Its count includes its share of the bonds, so a formally empty shell has one too.", "Energies are from the Fermi level, and states are counted down to −12 eV, or −17 for Ce 5d, B 2p and C 2p. A shell may have gaps between its marks, so its centre is a mean and needn't be a level. Weight in a distant band can pull a mark far out, and the centre too.", "Densities of states are of both spins, and are converged to about 5%, except beside narrow peaks and in dips. Those at the Fermi level are averaged over about 0.1 eV, so beside a steep edge they take in its tail.", "The rest of the states lies in shells that aren't named, such as most elements' outer s, or in no orbital, as between the atoms. Most metals' empty p shells aren't projected on, so their neighbours' counts and shares take in part of that weight.", "The d shell of Ce is wide enough to take in part of the neighbours' states, so its weight in the filled states and at the Fermi level can be too high.", "These states are calculated without spin–orbit coupling, which would split Ce 4f.", "The remaining notes are on the crystal's structure and ground state.", "r²SCAN leaves the 4f electron of trivalent Ce at the Fermi level, which can make an insulator a metal. A partly filled 4f shell has several states in r²SCAN, and a calculation can end in one that is up to 0.1 eV per atom above the lowest.", "r²SCAN can give a metal moments that are too large, or that the real one lacks, and can choose the wrong order."], "structure": {"cell": {"a": 8.43, "b": 8.422, "c": 12.114}, "sites": [["Ce", "4a", 0.0532, 0.0972, 0.1393], ["Ce", "4a", 0.059, 0.6992, 0.6348], ["Ce", "4a", 0.1601, 0.5926, 0.9052], ["Ce", "4a", 0.1573, 0.9895, 0.4156], ["Ce", "4a", 0.2451, 0.2895, 0.6692], ["B", "4a", 0.0239, 0.8925, 0.9582], ["B", "4a", 0.0605, 0.2947, 0.322], ["B", "4a", 0.1054, 0.9794, 0.7383], ["B", "4a", 0.1218, 0.3987, 0.2156], ["B", "4a", 0.1832, 0.303, 0.9926], ["C", "4a", 0.0255, 0.3024, 0.4419], ["C", "4a", 0.0575, 0.8868, 0.8374], ["C", "4a", 0.1439, 0.995, 0.6204], ["C", "4a", 0.1519, 0.3986, 0.0946], ["C", "4a", 0.2508, 0.3033, 0.8796]], "relaxed_in": "r²SCAN", "starting_structure": "a calculated one from the Materials Project"}, "values": {"filled_shells": {"Ce 5d": {"electrons_per_atom": 2.0, "centre_eV": -3.09, "lower_mark_eV": -9.2, "upper_mark_eV": -0.5}, "Ce 4f": {"electrons_per_atom": 1.1, "centre_eV": -0.56, "lower_mark_eV": -2.8, "upper_mark_eV": -0.1}, "B 2p": {"electrons_per_atom": 2.3, "centre_eV": null, "lower_mark_eV": null, "upper_mark_eV": -1.3}, "C 2p": {"electrons_per_atom": 3.2, "centre_eV": -4.18, "lower_mark_eV": -8.2, "upper_mark_eV": -1.8}}, "states_at_the_fermi_level_per_eV_per_atom": 0.61, "mean_states_per_eV_per_atom_in_ranges_from_the_fermi_level": {"−1.5 to 0 eV": 0.45, "−0.3 to 0 eV": 0.79, "0 to 0.3 eV": 0.76, "0 to 1.5 eV": 2.44}, "shares_at_the_fermi_level_percent": {"Ce 4f": 65, "Ce 5d": 21, "B 2p": 6, "C 2p": 5, "the rest": 3}, "states_at_the_fermi_level_per_eV_per_atom_of_its_element": {"Ce 5d": 0.39, "Ce 4f": 1.18, "B 2p": 0.12, "C 2p": 0.095}}, "ground_state": {"method": "r²SCAN", "program": "our DFT code", "energy_above_hull_meV_per_atom": 57, "magnetic_order": "antiferromagnetic"}, "notes_on_the_results": {"notes": ["Part of B 2p lies far down, among the s bands, which pull its lower mark down to −11.5 eV, and can pull its centre too, which comes out at −4.81 eV, so neither is given as a value.", "Within 1.5 eV of the Fermi level the density of states, per eV and atom and averaged over about 0.1 eV, is highest (3.97) at +1.35 eV. Within 1.5 eV of the Fermi level it is lowest (0.22) at −0.80 eV."]}, "run_times": {"this_property": ["Our DFT code, r²SCAN single point with density of states, with its SCF unconverged (60 atoms, 75 k-points, 384-point k-mesh for the density of states, spin-polarised): 40 min on 16 vCPUs (AMD EPYC).", "Our DFT code, r²SCAN single point with density of states (60 atoms, 75 k-points, 384-point k-mesh for the density of states, spin-polarised): 78 min on 32 vCPUs (Intel Xeon).", "Together these used 52 vCPU-hours."]}}